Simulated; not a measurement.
{"formula": "Sr4Al6WO16", "space_group": "I-43m", "property": "surface energy and band edges", "of": {"face": "(2 1 1)", "terminations": ["half a plane of O, with 2 Sr at 0.63 Å beneath it as cut", "half a plane of O, with O at 0.14 Å beneath it as cut"]}, "method": {"name": "r²SCAN on a slab", "program": "dft"}, "notes": ["The cut leaves half of one plane on each side, and a face that ends in a whole plane can have very different values.", "The cut breaks 9.9 Sr–O (2.41 to 2.71 Å) and 3.6 Al–O (1.74 Å) bonds per nm², for the two new faces together.", "The slab's two sides differ, so its energy and stress are their means, and any pair of numbers is in the order of the terminations.", "The slab is bare and stoichiometric. A learned potential (PET-OMat) chose its cut.", "The values leave out spin–orbit coupling.", "The remaining notes are on the crystal's structure and ground state.", "In a wide-gap oxide of Ti, V, Nb, Ta, Mo or W, the gap in r²SCAN is typically 0 to 15% below the measured edge of absorption, by our tests."], "caution": "Some of these results are doubtful; see the notes after them.", "values": {"mean_surface_energy_J_per_m2": null, "ionisation_energy_eV": null, "electron_affinity_eV": null}, "structure": {"cell": {"a": 9.533}, "sites": [["Sr", "8c", 0.2469, 0.2469, 0.2469], ["Al", "12d", 0.25, 0.5, 0], ["W", "2a", 0, 0, 0], ["O", "8c", 0.3927, 0.3927, 0.3927], ["O", "24g", 0.1583, 0.1583, 0.4965]], "relaxed_in": "r²SCAN", "starting_structure": "a calculated one from the Materials Project", "slab": {"atoms": 135, "thickness_A": 19.5, "surface_cell": {"a": 8.26, "b": 13.48, "gamma": 90.0}}}, "ground_state": {"method": "r²SCAN", "program": "dft", "energy_above_hull_meV_per_atom": 22, "magnetic_order": "none"}, "notes_on_the_results": {"notes": ["As cut, the slab has an electric field inside, from a polar cut or from charge that passes between its sides, and it wasn't relaxed. Another termination of this face needn't have one. Such a field tilts a slab's levels, and makes its energy depend on its thickness. So its figures are unreliable, and none is given as a value."], "on_the_method": {"known_error": "None applies, since it gives no value."}}, "run_times": {"this_property": ["The learned potential PET-OMat, first guess at the structure, which DFT may not use (27 atoms): 8 s on 4 vCPUs (AMD EPYC).", "The learned potential PET-OMat, screening and relaxations of candidate slabs, 4 runs: from 4.7 min (at most 128 atoms, 1 face) to 9.5 min (at most 128 atoms, 6 faces) on 16 vCPUs, summing to 29 min.", "r²SCAN single point, 16 runs: from 11 s (27 atoms, 42 k-points) to 8.6 min (135 atoms, 35 k-points, cell with vacuum) on 16 vCPUs, summing to 30 min.", "r²SCAN single point, 2 runs (27 atoms): 21 s (54 k-points) and 45 s (36 k-points) on 4 vCPUs (Intel Xeon).", "r²SCAN relaxation in a fixed cell, 4 runs (4 k-points, cell with vacuum): from 28 s (81 atoms, 8 steps) to 2.6 min (81 atoms, 9 steps) on 16 vCPUs, summing to 4.7 min.", "r²SCAN single point with band energies (81 atoms, 9 k-points, bands at 20 k-points, cell with vacuum): 65 s on 16 vCPUs (AMD EPYC).", "r²SCAN single point with band energies (27 atoms, 3×3×3 k-mesh, bands at 1 k-point): 17 s on 4 vCPUs (Intel Xeon).", "HSE06 single point (27 atoms, 3×3×3 k-mesh): 29 s on 16 vCPUs (Intel Xeon).", "Together these used 18 vCPU-hours.", "These runs were for 6 cuts of its faces together."]}}